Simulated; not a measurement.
{"compound": "Sm(C4H14NSi2)3(thf)2", "formula": "C20H58N3O2Si6Sm", "g_per_mol": 691.6, "ligands_with_charges_guessed_from_their_bond_lengths": {"C4H14NSi2": "C[SiH](C)[N-][SiH](C)C, bound by 1 N", "thf": "C1CCOC1, bound by 1 O"}, "crystal": "The start is a measured structure (at 203 K, Rabe and Yap, 2000, Zeitschrift f\\\"ur Kristallographie - New Crystal Structures 215 457; COD 8101296). As it's used here, it's in P2_1/c and is made of molecules, with 4 C20H58N3O2Si6Sm in a primitive cell.", "method": "Plane-wave PAW DFT in VASP 6.6.1, at 520 eV, without spin–orbit coupling. rev-vdW-DF2 relaxed the crystal, with its cell and in its starting symmetry unless a mode at Γ proved clearly unstable, and the free molecule. r²SCAN-D4, r²SCAN+rVV10 and, in all but the dearest crystals, PBE0-D4 are single points on those structures. The compound is taken to stay this crystal and to evaporate whole: melting, other crystal forms, the loss of a ligand and decomposition weren't calculated, so a value doesn't show that it can be sublimed. Each molecule is in a cube that keeps it over 9 Å from its images, with a dipole correction. The crystal's k-mesh is 2×1×1 for its energies, in a primitive cell of 13.0×16.3×16.5 Å, and repeats over at least 10.5 Å for its relaxation. PBE0's exact exchange is cut off at 7 Å in both phases. No larger or smaller molecule was tried in the vapour. Its vibrations weren't calculated, so it has no vapour pressure, and the crystal's stability is untested.", "known_errors": ["In a check against measurements, rev-vdW-DF2 met our marks for enthalpies and temperatures, but missed our mark for changes between like compounds. They're mostly halides, carbonyls, cyclopentadienyls and β-diketonates, with no amide or alkoxide. Some vibrations, single points and gases' shapes were redone after its first scores.", "On 69 measured crystals the enthalpy's mean error was 13% in rev-vdW-DF2, 13% in r²SCAN-D4, 19% in r²SCAN+rVV10 and 11% in PBE0-D4, with biases of +8%, +3%, +17% and +3%. Part of that is the measurements', as two of one compound differ by 13% on average, in the 39 that have several. In rev-vdW-DF2 the change between 92 like pairs was off by 14 kJ/mol (81% of its mean size), with the right sign in 40 of the 53 changes of 10 kJ/mol or more.", "On 29, the kelvins at which a measured pressure is reached were off by 8%, 12%, 8% and 12%, in that order of methods, and the pressures by a mean 1.0, 1.6, 1.0 and 1.7 powers of ten. For the 16 metal-organics, hypothetical packings included, log10 of the calculated pressure over the measured one averaged +1.2, +1.9, +0.1 and +2.4, and 9 M(acac)3's entropies of sublimation were 12 to 20% too high, which r²SCAN+rVV10's high enthalpies offset.", "Hypothetical packings were off by 24% in 25 enthalpies and 15% in 6 temperatures, in rev-vdW-DF2. The worst temperature, ZrBr4's, was off by -44%.", "A second DFT program, our DFT code, repeated 44 early crystals' static energies on the same structures. It differed by a mean 1.5% in r²SCAN+rVV10, but was always lower in rev-vdW-DF2: by 4 to 7% for compounds with carbon, and by up to 18% for halides.", "In small crystals, 680 eV (six tested) or finer grids (five) moved the static energies by 0.6% at most. Another 3 Å on the least vacuum and the mesh's least repeat (eleven) moved them by up to 0.3%, or 2% in SbI3. A larger cell for the vibrations moved six crystals' entropies by up to 1.6%, and their lowest optical modes by up to 7%, but in 39 whose first cell had forces of over 0.04 eV/Å it moved the entropy by up to 6%, and in 17 of those a low mode by 10 to 58%. ", "For a random 30 early molecules of over 35 atoms, a longer search of the gas's shapes, from another seed, gained at most 0.6 kJ/mol (0.3% of the static energy). "], "spin": {"net_unpaired_electrons": "0", "about": "No other spin of the crystal's own molecule was calculated. The 4f shell of Sm is held in the core, and isn't counted."}, "sublimation": [{"change": "Sm(C4H14NSi2)3(thf)2, crystal → Sm(C4H14NSi2)3(thf)2, gas", "static_energy_kJ_per_mol": {"rev-vdW-DF2": 172.2, "r²SCAN-D4": 148.9, "r²SCAN+rVV10": 170.4, "PBE0-D4": 146.8, "range": "25.4 kJ/mol, 16% of their mean size"}, "enthalpy_at_298_K_kJ_per_mol_guessed_as_2RT_less": {"rev-vdW-DF2": 167.2, "r²SCAN-D4": 144.0, "r²SCAN+rVV10": 165.4, "PBE0-D4": 141.8, "range": "25.4 kJ/mol, 16% of their mean size"}}], "parts_of_the_first_static_energy_kJ_per_mol": {"parting_the_rigid_molecules_in_rev-vdW-DF2": 179.1, "their_relaxing_in_the_gas_in_rev-vdW-DF2": -6.9, "the_D4_term_of_r²SCAN-D4": 107.4, "the_D4_term_of_PBE0-D4": 168.4}, "in_rev-vdW-DF2": {"mean_bonds_Å": {"measured": {"Sm–N": 2.32, "Sm–O": 2.479}, "relaxed_crystal": {"Sm–N": 2.325, "Sm–O": 2.463}, "gas": {"Sm–N": 2.327, "Sm–O": 2.464}}, "crystal": {"density_g_per_cm3": 1.319, "short_contacts_between_molecules_Å": {"Si···H": 3.13, "H···H": 2.15, "C···H": 2.87}, "space_group": "P2_1/c", "hall_symbol": "-P 2ybc", "cell_Å_and_degrees": [13.006, 16.266, 16.463, 90.0, 90.692, 90.0], "fractional_sites": "Sm 0.7585 0.4672 0.2262; Si 0.7688 0.2662 0.2800; Si 0.7141 0.2963 0.1002; Si 0.6460 0.6358 0.1151; Si 0.8267 0.5333 0.0518; Si 0.8046 0.6356 0.3494; Si 0.7288 0.4845 0.4375; O 0.9467 0.4474 0.2407; O 0.5731 0.4583 0.2487; N 0.7448 0.3271 0.1973; N 0.7341 0.5579 0.1199; N 0.7637 0.5353 0.3508; C 0.0016 0.3819 0.1978; C 0.0125 0.4785 0.3073; C 0.5108 0.5110 0.3008; C 0.5051 0.4013 0.2041; C 0.0831 0.3530 0.2580; C 0.1152 0.4342 0.2982; C 0.4037 0.5072 0.2632; C 0.3977 0.4170 0.2368; C 0.8534 0.1740 0.2596; C 0.6493 0.2287 0.3322; C 0.8291 0.2656 0.0389; C 0.6184 0.2086 0.0947; C 0.7058 0.7410 0.1066; C 0.5516 0.6241 0.0283; C 0.9378 0.6074 0.0494; C 0.7817 0.5124 0.9444; C 0.9038 0.6624 0.4299; C 0.6979 0.7140 0.3588; C 0.8422 0.4509 0.5021; C 0.6416 0.5445 0.5067; H 0.9441 0.3356 0.1799; H 0.0361 0.4087 0.1428; H 0.9744 0.4633 0.3648; H 0.0177 0.5456 0.3010; H 0.5461 0.5722 0.3016; H 0.5127 0.4846 0.3626; H 0.5339 0.3387 0.2149; H 0.5111 0.4160 0.1390; H 0.0493 0.3108 0.3030; H 0.1469 0.3211 0.2282; H 0.1661 0.4692 0.2576; H 0.1551 0.4260 0.3569; H 0.3437 0.5243 0.3066; H 0.3981 0.5484 0.2102; H 0.3379 0.4054 0.1905; H 0.3824 0.3771 0.2895; H 0.9286 0.1917 0.2349; H 0.8157 0.1324 0.2154; H 0.8672 0.1388 0.3161; H 0.6037 0.2809 0.3550; H 0.6680 0.1886 0.3844; H 0.5998 0.1934 0.2899; H 0.8804 0.3184 0.0288; H 0.8743 0.2175 0.0702; H 0.8060 0.2410 0.9789; H 0.5451 0.2235 0.1243; H 0.6504 0.1534 0.1248; H 0.6014 0.1920 0.0309; H 0.7602 0.7529 0.1571; H 0.6456 0.7889 0.1070; H 0.7480 0.7471 0.0491; H 0.5105 0.5648 0.0310; H 0.4937 0.6736 0.0282; H 0.5922 0.6268 0.9699; H 0.0012 0.5844 0.0117; H 0.9681 0.6181 0.1114; H 0.9138 0.6675 0.0246; H 0.7617 0.5709 0.9141; H 0.7133 0.4724 0.9433; H 0.8426 0.4826 0.9087; H 0.9710 0.6212 0.4285; H 0.8710 0.6587 0.4914; H 0.9318 0.7259 0.4217; H 0.6446 0.7122 0.3063; H 0.7296 0.7769 0.3633; H 0.6530 0.7029 0.4142; H 0.8883 0.4039 0.4710; H 0.8170 0.4242 0.5602; H 0.8927 0.5038 0.5157; H 0.5745 0.5714 0.4749; H 0.6838 0.5951 0.5369; H 0.6129 0.5032 0.5544; H 0.8264 0.3203 0.3406; H 0.6659 0.3692 0.0575; H 0.5856 0.6356 0.1927; H 0.8693 0.4528 0.0854; H 0.8549 0.6496 0.2680; H 0.6710 0.4079 0.4122"}, "gas": {"Sm(C4H14NSi2)3(thf)2": {"search": "The learned potential OrbMol-v2 relaxed 40 shaken starts, with any groups turned, and no other isomer tried. DFT relaxed the shape that it has in the crystal's start, and the potential's lowest. The first ended lower, by 1.0 kJ/mol.", "ligand_atoms_at_bonding_distance": "Sm has 3 N and 2 O", "dipole_D": 1.45, "structure_Å": "Sm 0.003 -0.054 0.077; Si -0.729 -2.183 -2.326; Si 2.252 -2.292 -1.652; Si 2.069 2.417 1.614; Si 2.372 -0.598 2.201; Si -2.249 1.923 1.656; Si -3.058 1.280 -1.202; O -1.083 -1.794 1.456; O 0.664 1.536 -1.675; N 0.656 -1.695 -1.450; N 1.706 0.758 1.407; N -1.985 1.176 0.135; C -0.675 -3.200 1.437; C -2.429 -1.692 2.038; C 0.134 2.867 -1.961; C 1.923 1.345 -2.404; C -1.983 -3.969 1.467; C -2.820 -3.116 2.428; C 1.347 3.670 -2.395; C 2.139 2.631 -3.201; C -0.991 -4.050 -2.445; C -0.861 -1.467 -4.063; C 2.563 -3.938 -0.781; C 2.748 -2.523 -3.462; C 1.862 3.030 3.384; C 3.801 2.878 1.019; C 1.856 -0.787 4.004; C 4.238 -0.800 2.070; C -3.973 1.653 2.386; C -1.939 3.782 1.712; C -4.530 0.103 -1.086; C -3.754 3.015 -1.490; H -0.066 -3.343 0.535; H -0.059 -3.397 2.333; H -3.083 -1.266 1.263; H -2.375 -0.998 2.890; H -0.354 3.224 -1.045; H -0.615 2.776 -2.767; H 1.815 0.446 -3.027; H 2.712 1.170 -1.654; H -2.437 -3.984 0.462; H -1.852 -5.006 1.808; H -2.535 -3.327 3.471; H -3.902 -3.282 2.327; H 1.072 4.555 -2.986; H 1.917 3.998 -1.511; H 3.206 2.878 -3.296; H 1.718 2.532 -4.214; H -0.949 -4.542 -1.461; H -0.214 -4.509 -3.079; H -1.968 -4.281 -2.900; H -0.744 -0.371 -4.041; H -1.842 -1.689 -4.515; H -0.082 -1.884 -4.721; H 2.389 -3.859 0.303; H 1.903 -4.727 -1.178; H 3.605 -4.267 -0.929; H 2.629 -1.598 -4.048; H 2.135 -3.303 -3.945; H 3.802 -2.837 -3.539; H 0.859 2.784 3.767; H 1.995 4.123 3.446; H 2.603 2.565 4.055; H 3.968 2.555 -0.021; H 3.961 3.969 1.067; H 4.575 2.399 1.641; H 2.179 -1.758 4.415; H 0.761 -0.716 4.102; H 2.297 0.005 4.630; H 4.557 -1.782 2.458; H 4.756 -0.025 2.659; H 4.571 -0.718 1.025; H -4.267 0.593 2.416; H -4.729 2.190 1.790; H -4.023 2.050 3.414; H -0.932 4.038 1.348; H -2.029 4.159 2.745; H -2.676 4.321 1.093; H -4.198 -0.942 -0.982; H -5.156 0.165 -1.992; H -5.166 0.349 -0.220; H -2.956 3.769 -1.583; H -4.411 3.327 -0.661; H -4.354 3.041 -2.415; H -1.890 -1.618 -1.522; H 3.214 -1.293 -1.057; H 1.106 3.208 0.764; H 1.733 -1.768 1.466; H -1.247 1.281 2.600; H -2.295 0.910 -2.449"}}}, "run_times": ["r²SCAN single point on a molecule, to choose its spin, in VASP (90 atoms): 62 s on 32 vCPUs (AMD EPYC).", "rev-vdW-DF2 relaxation of a crystal and its cell in VASP (360 atoms): 3,369 s on 32 vCPUs (AMD EPYC).", "single points on a crystal, up to r²SCAN+rVV10, in VASP (360 atoms): 2,022 s on 32 vCPUs (AMD EPYC).", "single points on a crystal, up to PBE0, in VASP (360 atoms): 4,703 s on 32 vCPUs (Intel Xeon).", "rev-vdW-DF2 single point on a molecule in its crystal's shape, in VASP (90 atoms): 253 s on 32 vCPUs (AMD EPYC).", "a search of a molecule's shapes, with the learned potential OrbMol-v2 (90 atoms): 557 s on 8 vCPUs (AMD EPYC).", "rev-vdW-DF2 relaxation of a molecule in VASP, 2 runs (90 atoms): 915 to 1,888 s each on 32 vCPUs (AMD EPYC, Intel Xeon).", "single points on a molecule, up to r²SCAN+rVV10, in VASP (90 atoms): 553 s on 32 vCPUs (Intel Xeon).", "single points on a molecule, up to PBE0, in VASP (90 atoms): 457 s on 32 vCPUs (AMD EPYC)."]}